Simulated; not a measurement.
{"formula": "Y2Pt2Al3", "space_group": "C2/m", "property": "relaxed structure and formation energy", "method": {"name": "r²SCAN", "program": "dft", "known_error": "On alloys and other crystals with few anions or none in our tests, it missed measured formation enthalpies by 0.05 eV per atom and volumes by 1.5% on average. Its competing phases and elements may have used any of our builds. Put on one zero, their energies agreed within 0.13 meV per atom in nine of ten, but about one magnetic run in fifty ended in another state."}, "notes": ["A learned potential took the relaxation's first steps, and DFT finished it. No distortion of lower symmetry was looked for, except any that an order of spins or orbitals brings, so the crystal may be unstable against one.", "The values with spin–orbit coupling rest on a further run, with no atom moved and the spins started along c. All the others leave it out.", "The hull is built from a list of measured and predicted phases of these elements, in the same method. Most of those were relaxed by a learned potential and then loosely by DFT, which in a few left the potential's cell as it was.", "In our tests the cohesive energies of 22 transition metals missed by 0.4 eV per atom on average, and a compound carries its elements' errors in proportion.", "The states at the Fermi level are averaged over about 0.1 eV.", "A label such as Al1 counts that element's sites, in the structure's order.", "The formation energy is relative to hcp Y (ferromagnetic in r²SCAN, unlike the real metal; the moments lower that metal by about 40 meV per Y atom), fcc Pt and fcc Al.", "Our list of phases has no other structure of this formula, so none was compared."], "caution": "Some of these results are doubtful; see the notes after them.", "values": {"formation_energy_eV_per_atom": -1.082, "energy_above_hull_meV_per_atom": 67, "cohesive_energy_eV_per_atom": 5.42, "band_gap_eV": 0.0, "states_at_fermi_level_per_eV_per_atom": 0.52, "unenhanced_sommerfeld_coefficient_mJ_per_K2_per_mol_of_atoms": 1.24, "density_g_per_cm3": 7.91, "volume_Å3_per_atom": 19.46, "magnetic_order": "ferromagnetic", "kind_of_order_is_decided_in_this_method": false, "net_moment_μB_per_formula_unit": 0.48, "formation_energy_with_spin_orbit_eV_per_atom": -1.076, "band_gap_with_spin_orbit_eV": 0.0, "dimensions_of_bonding": 3, "is_polar": false, "nearest_neighbours_Å": {"Pt–Al": 2.53, "Y–Pt": 2.98}, "neighbours": {"Y": "4 Pt (1 at 2.98, 2 at 3.05 and 1 at 3.06 Å), 8 Al at 3.13 to 3.35 Å and 3 Y (2 at 3.59 and 1 at 3.71 Å)", "Pt": "5 Al (1 at 2.53, 2 at 2.61 and 2 at 2.62 Å), 4 Y (1 at 2.98, 2 at 3.05 and 1 at 3.06 Å) and 1 Pt at 3.12 Å", "Al1": "4 Pt at 2.61 Å, 2 Al at 2.75 Å and 6 Y (4 at 3.32 and 2 at 3.34 Å) [icosahedron]", "Al2": "3 Pt (1 at 2.53 and 2 at 2.62 Å), 4 Al (1 at 2.75, 2 at 3.00 and 1 at 3.29 Å) and 5 Y (2 at 3.13, 1 at 3.25 and 2 at 3.35 Å)"}, "lowest_mixture_of_other_formulas": [{"formula": "YPtAl2", "space_group": "Cmcm", "share_of_atoms": 0.571, "formation_energy_eV_per_atom": -1.08, "structure_is_by_analogy": true}, {"formula": "YPtAl", "space_group": "Pnma", "share_of_atoms": 0.429, "formation_energy_eV_per_atom": -1.241, "structure_is_from": "the Materials Project"}], "energy_above_that_mixture_meV_per_atom": 67}, "structure": {"cell": {"a": 10.407, "b": 4.182, "c": 6.962, "beta": 115.93}, "sites": [["Y", "4i", 0.3564, 0, 0.2228], ["Pt", "4i", 0.3603, 0, 0.7865], ["Al", "2a", 0, 0, 0], ["Al", "4i", 0.1355, 0, 0.4383]], "relaxed_in": "r²SCAN", "before_relaxation": {"source": "a calculated one from the Alexandria database", "space_group": "C2/m", "cell": {"a": 10.358, "b": 4.224, "c": 6.953, "beta": 115.44}, "sites": [["Y", "4i", 0.3545, 0, 0.2213], ["Pt", "4i", 0.3604, 0, 0.7833], ["Al", "2a", 0, 0, 0], ["Al", "4i", 0.1308, 0, 0.4386]]}}, "notes_on_the_results": {"notes": ["The magnetic order is undecided, since the lowest states are too close to rank with confidence. DFT often gives a metal weak moments that the real one lacks, so this one's may not be real.", "Its states at the Fermi level have no value with spin–orbit coupling, since the ground state and the further runs with it and without it don't all have the same net moment, which may or may not be the coupling's doing."]}, "run_times": {"relaxation_and_ground_state": ["The learned potential PET-MAD, first guess at the structure, which DFT may not use (7 atoms): 10 s on 4 vCPUs (AMD EPYC).", "r²SCAN single point, 7 runs (7 atoms): from 8 s (240 k-points, light settings) to 49 s (240 k-points, spin-polarised, light settings) on 4 vCPUs (AMD EPYC), summing to 2.4 min.", "r²SCAN single point, 6 runs: from 6 s (7 atoms, 672 k-points) to 20 s (14 atoms, 120 k-points, spin-polarised, light settings) on 16 vCPUs (AMD EPYC), summing to 85 s.", "r²SCAN relaxation, 3 runs (7 atoms): from 8 s (288 k-points, 6 steps) to 22 s (288 k-points, spin-polarised, 6 steps) on 16 vCPUs (AMD EPYC), summing to 44 s.", "r²SCAN single point with band energies (7 atoms, 672 k-points, bands at 418 k-points, spin-polarised): 19 s on 16 vCPUs (AMD EPYC).", "r²SCAN single point with density of states (7 atoms, 144 k-points, 1,152-point k-mesh for the density of states, spin-polarised): 12 s on 16 vCPUs (AMD EPYC).", "r²SCAN+SOC single point with density of states (7 atoms, 144 k-points, 1,152-point k-mesh for the density of states): 39 s on 16 vCPUs (AMD EPYC).", "Together these used 63 vCPU-minutes."]}}